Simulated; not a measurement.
{"molecule": "TiCp(OMe)2", "what": "The cross section and rate for the ionisation of (cyclopentadienyl)dimethoxotitanium by electrons, with its polarisability, in the gas", "formula": "C7H11O2Ti", "ligands": {"Cp": "cyclopentadienyl", "OMe": "methoxo"}, "about": "Each species is calculated as one molecule in vacuum, in its lowest form found. Molecules are chosen to fill series, and some have never been made.", "series": ["The ions of MCp(OMe)2, in the gas", "The ions of Ti(OMe)2X, in the gas", "The ions of TiCpX2, in the gas", "The ions of TiCp(OMe)ₙ, in the gas"], "method": {"structure": "The lowest form found of the neutral, a doublet, from starts that the learned potential OrbMol-v2 proposed. It was relaxed in ωB97X-D3(BJ), in PySCF.", "cross_section": "The binary-encounter-Bethe (BEB) model of Kim and Rudd (Phys. Rev. A 50, 3954), a formula with no fitted constant, on the binding and kinetic energies of Hartree–Fock orbitals from PySCF 2.15.1. Those are in def2-TZVP. The level with the largest share (94%) of the orbital that ωB97X-D3(BJ)'s ion lacks is moved to ωB97M-V's vertical ionisation energy, as is any that lies above that, and the others keep Hartree–Fock's energies, which are often too deep. The rates depend strongly on those levels, so they're rougher than the peak. It's the total over all the ions that a collision gives, but leaves out excitation followed by autoionisation. Orbitals of like energies are listed together. Atoms beyond Ne have that basis uncontracted, and SBKJC core potentials, after Huo and Kim (Chem. Phys. Lett. 319, 576). Ionisation from those cores is left out.", "on_G₀W₀'s_levels": "The same sum, on ωB97X-D3(BJ)'s orbitals in that basis, with their binding energies from PySCF's G₀W₀ (density-fitted, by analytic continuation), and with no level moved. Each estimates a band of the photoelectron spectrum, without spin–orbit coupling, though beyond about 20 eV a real band often breaks up into satellites. Levels that DFT puts deeper than 40 eV only keep DFT's energies, and are marked so. A level's make-up is Löwdin's, in the free atoms' orbitals. Each spin has levels of its own, which only roughly stand for the ion's multiplets.", "dipole_and_polarisability": "ωB97M-V without its VV10 term, in PySCF, with all electrons in x2c-TZVPPall and diffuse functions. The polarisability is the electronic part alone, from the dipole in small static fields."}, "checks_against_measurements": ["On 1 measured peak cross section of a transition metal's compound, BEB on Hartree–Fock's levels is off by 0.30 Å² (2.0%), but that is too few to judge. BEB on G₀W₀'s levels is off by 9.7%.", "The rates, and the cross sections away from the peak, aren't checked.", "On 23 measured first photoelectron bands of transition metals' compounds (mostly closed shells), G₀W₀ is off by a mean of 0.25 eV (2.6%) and at most 0.7 eV, which passes the limit of 5% that was set beforehand. Their deeper levels aren't checked.", "On 16 measured polarisabilities (of hydrides, halides, three metallocenes and OsO4), ωB97M-V is off by a mean of 0.31 Å³ (3.6%), which passes the limit of 6% that was set beforehand, as do its trends. It had no case like this one, so this counts as unchecked."], "vertical_ionisation_energy_eV": {"ωB97M-V": 6.7, "PBE0-D3(BJ)": 6.54, "r²SCAN-D4": 6.32, "B2GP-PLYP-D3(BJ)": 6.26}, "Hartree–Fock_orbitals_[binding_eV,kinetic_eV,electrons]": [[9.2, 33.6, 2], [9.5, 31.0, 2], [11.0, 98.5, 1, "moved to the ionisation energy"], [11.3, 52.8, 3], [11.6, 50.9, 3], [12.1, 49.4, 2], [14.6, 36.6, 4], [14.7, 29.4, 2], [15.3, 34.7, 4], [16.1, 44.0, 4], [16.3, 33.6, 4], [16.4, 43.1, 2], [16.8, 43.7, 2], [19.5, 26.1, 2], [20.4, 35.7, 4], [24.2, 43.8, 4], [26.5, 41.3, 4], [32.2, 39.0, 2], [35.0, 71.5, 4], [47.9, 66.1, 1], [49.4, 64.5, 2], [51.1, 65.3, 3], [79.2, 37.1, 1], [81.1, 37.2, 1], [306.1, 435.9, 14], [558.1, 794.4, 4]], "BEB_cross_section_Å²": {"8 eV": 0.0929, "10 eV": 0.439, "12 eV": 1.32, "15 eV": 3.2, "20 eV": 7.57, "30 eV": 14.6, "50 eV": 20.7, "70 eV": 22.4, "100 eV": 22.2, "200 eV": 18.1, "500 eV": 10.9, "1000 eV": 6.66}, "its_peak": {"eV": 80, "Å²": 22.5}, "BEB_rate_coefficient_for_Maxwellian_electrons_m³_per_s": {"kT = 2 eV": {"value": 7.6e-16, "with_the_methods'_highest_and_lowest_ionisation_energies": [7.6e-16, 8.4e-16]}, "kT = 3 eV": {"value": 5e-15, "with_the_methods'_highest_and_lowest_ionisation_energies": [5e-15, 5.3e-15]}, "kT = 5 eV": {"value": 2.9e-14, "with_the_methods'_highest_and_lowest_ionisation_energies": [2.9e-14, 3e-14]}, "kT = 10 eV": {"value": 1.5e-13, "with_the_methods'_highest_and_lowest_ionisation_energies": [1.5e-13, 1.5e-13]}}, "on_G₀W₀'s_levels": {"G₀W₀_levels_[binding_eV,kinetic_eV,electrons,make-up]": [[6.8, 92.5, 1, "83% Ti 3d"], [8.9, 42.3, 2, "70% C 2p"], [9.2, 34.1, 2, "88% C 2p"], [9.9, 51.3, 2, "58% O 2p, 25% C 2p"], [10.3, 54.4, 4, "65% O 2p"], [10.8, 53.6, 2, "56% O 2p"], [13.3, 36.5, 5, "78% C 2p"], [13.5, 34.1, 2, "76% C 2p"], [13.9, 35.3, 3, "70% C 2p, 25% H 1s"], [14.9, 41.6, 3, "39% C 2p, 34% O 2p"], [14.9, 44.7, 2, "38% O 2p, 36% C 2p"], [15.0, 32.7, 4, "49% C 2p, 24% H 1s"], [15.0, 48.2, 1, "40% O 2p, 34% C 2p"], [15.2, 43.4, 2, "38% C 2p, 38% O 2p"], [17.7, 26.4, 2, "56% C 2p, 30% H 1s"], [18.1, 36.5, 4, "48% C 2p, 25% C 2s"], [21.5, 46.0, 4, "36% C 2s, 32% H 1s"], [22.6, 42.2, 4, "55% C 2s, 29% C 2p"], [27.1, 39.8, 2, "63% C 2s, 24% C 2p"], [29.7, 71.5, 4, "64% O 2s"], [42.5, 64.6, 2, "98% Ti 3p", "DFT's"], [43.7, 64.4, 4, "96% Ti 3p", "DFT's"], [68.5, 36.7, 2, "96% Ti 3s", "DFT's"], [280.0, 435.5, 14, "99% C 1s", "DFT's"], [522.1, 793.8, 4, "100% O 1s", "DFT's"]], "BEB_cross_section_Å²": {"8 eV": 0.0874, "10 eV": 0.522, "12 eV": 1.87, "15 eV": 4.35, "20 eV": 9.79, "30 eV": 17.7, "50 eV": 24.3, "70 eV": 25.9, "100 eV": 25.4, "200 eV": 20.5, "500 eV": 12.2, "1000 eV": 7.46}, "its_peak": {"eV": 77, "Å²": 26.0}, "BEB_rate_coefficient_for_Maxwellian_electrons_m³_per_s": {"kT = 2 eV": 9.8e-16, "kT = 3 eV": 6.5e-15, "kT = 5 eV": 3.8e-14, "kT = 10 eV": 1.8e-13}, "agreement": "Its first level, at 6.80 eV, is 1% above ωB97M-V's vertical ionisation energy. Its peak is 15% above that on Hartree–Fock's levels, and its rate at kT = 3 eV is 31% above theirs."}, "in_ωB97M-V": {"dipole_moment_D": 1.05, "mean_polarisability_Å³": 18.0}, "atoms_in_ωB97X-D3(BJ)_Å": "Ti 0.000 0.000 0.000; C -1.220 -1.331 -1.492; C -1.489 0.025 -1.817; C -2.180 0.602 -0.720; C -2.326 -0.387 0.281; C -1.725 -1.584 -0.190; H -0.682 -2.043 -2.118; H -1.220 0.529 -2.746; H -2.506 1.640 -0.645; H -2.782 -0.243 1.261; H -1.670 -2.531 0.349; C 2.415 -1.579 -1.221; O 1.582 -0.732 -0.492; H 2.979 -2.247 -0.545; H 3.146 -0.994 -1.808; H 1.839 -2.210 -1.924; C -0.514 2.225 2.103; O 0.103 1.286 1.277; H -1.612 2.236 1.958; H -0.132 3.240 1.891; H -0.312 2.001 3.166", "run_times": ["ωB97X-D3(BJ) relaxations of a neutral species, with its vibrations, and its single points in four functionals and with spin–orbit coupling, and its ions at that structure, its Hartree–Fock orbitals and its dipole in small fields, in PySCF (21 atoms): 2,524 s on 8 vCPUs (AMD EPYC).", "ωB97X-D3(BJ) single points of a neutral and its cation, with the neutral's Hartree–Fock orbitals and G0W0 levels, in PySCF (21 atoms): 476 s on 8 vCPUs (Intel Xeon)."]}